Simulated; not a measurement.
{"property": "capture of carriers at a defect's level", "host": "SiGe, ordered as zinc blende (the real alloy is random)", "formula": "SiGe", "space_group": "F-43m", "defect": "a vacancy of Ge next to a vacancy of Si", "symbol": "v_Ge–v_Si", "level": "(-1/-2)", "series": ["Capture at the levels of v_Ge–v_Si in SiGe, ordered as zinc blende (the real alloy is random)", "Capture at the (-1/-2) level of v_Ge in SiGe, ordered as zinc blende (the real alloy is random), alone and with a neighbouring defect", "Capture at the (-1/-2) level of v_Si in SiGe, ordered as zinc blende (the real alloy is random), alone and with a neighbouring defect"], "method": "Every value is calculated by DFT, and not measured, in our plane-wave PAW DFT code. Each is under its method's name: the screened hybrid HSE06; DD-r²SCAN, which is r²SCAN with a share of 1/ε∞ = 0.081 of unscreened exact exchange; the middle-range hybrid HISS; or plain r²SCAN, whose gap is too narrow. The cell has 216 sites, on r²SCAN's lattice, with a shifted 2×2×2 k-mesh and smooth cutoffs centred on 360 eV (HSE06 and HISS) and 390 eV (DD-r²SCAN and r²SCAN). The defect's runs and the band edges take large frozen cores for Ge. Each charge's start came from a search of many sites, shapes and spins in r²SCAN and HSE06, on an earlier build. HSE06 relaxed those starts. To find two states that a downhill path joins, one charge's structure is then given the other charge and relaxed. Each method relaxed both states at those spins, and followed each along the line through the minima, with closed shells kept unpolarised. Lower electronic states were searched for at both minima's structures, and not at the other points. The points take a looser SCF tolerance than the default, which moved a test's energy by under 0.2 meV. Where the carrier leaves its orbital on the defect, the difference of the two curves is extended as a straight line. Levels have Kumagai and Oba's correction (Phys. Rev. B 89, 195205), and count from that method's own band edges. Cross-sections follow Alkauskas, Yan and Van de Walle (Phys. Rev. B 90, 075202), on each method's anharmonic curves. All take HSE06's electron–phonon coupling with the bands within 26 meV of the edge, uncorrected for the cell's charge, and a point charge's Sommerfeld factor at HSE06's harmonic mean mass. That analysis is by our own code. There is no spin–orbit coupling, dispersion term, vibrational entropy or narrowing of the gap by vibrations.", "lab_check": {"result": "This kind missed most of the marks that were set before it was compared with measurements. Only its levels passed. The figures are HSE06's, mostly for Si, Ge and GaN, and no gate oxide or silicon nitride was checked.", "levels": "Passed in HSE06 and DD-r²SCAN, and missed in the other two. 55 of 57 were found, and missed by 0.13 eV on average (10% of the gap), and by up to 0.67. DD-r²SCAN's missed by 0.13, HISS's by 0.18 and r²SCAN's by 0.28. Differences within a host missed by 0.14 eV, which is 90% of their mean size, though those over 0.2 eV had the right sign in 93% of pairs. The only three in oxides (Ga₂O₃ and ZnO) were all about 0.4 eV too shallow (34 to 71% of their depth). HSE06's gaps of GaN and AlN are 8% too narrow, and the other hybrids' 5 to 16% too wide. Oxides' gaps may be further off.", "relaxation_energies": "Missed. 20 were too large by 0.17 eV on average (53% of the measured mean), as an offset and not a factor, and the other hybrids' were larger still. In GaN about 0.07 eV of that comes from how the measured ones are defined. Changes within a host were good to 28%, and those over 0.1 eV had the right sign in 96% of pairs. Ten phonon energies were 37% too low, largely as they leave out the ions beyond the cell.", "light": "Missed. All 16 energies were too low, by 0.45 eV on average (17%; DD-r²SCAN's missed by 12% and HISS's by 11%) and by up to 1.3 in ZnO, though changes over 0.2 eV within a host all had the right sign. Ten widths in GaN were within 11% on average, but their order was unreliable.", "cross_sections": "Missed badly. 30 of 44 got a value. The 16 that release under three times their relaxation energy were off by a median factor of 10, and by up to 10⁵. The other 14 were off by a median factor of about 6,000, and by up to 10¹⁰ or more, nearly all too low, as were all 7 at attractive centres.", "barriers": "Missed. The cross-sections' own had a value for only 11, which missed by 0.02 eV on average, or as much as their size. Of the 16 classical barriers on the curves, 8 were under 0.1 eV, and the rest were 0.12 to 2.3 eV. So a high barrier or a small cross-section here doesn't show that the real capture is slow."}, "known_error": "A random sample, of 69 levels of 25 defects, was repeated in HSE06 in a cell about twice as large, at one k-point. In gaps over 2 eV the levels moved by 0.3% of the gap on average, the relaxation energies by 1.5% of their mean and the barriers by 5% of theirs. In narrower gaps those were 1.3%, 7% and 27%, the last mostly in a few cases. Cross-sections typically moved under twofold, but at worst by over 10⁵ (in Ge). By the later, fuller set of those repeats, about one in nine distances between the minima, and one in seven Huang–Rhys factors, moved by 10% or more. Searching 26 crossings in all coordinates changed their barriers by about 20% of their mean, and lowered 5 by over 0.1 eV. In a small cell, VASP's HSE06 repeated 172 sums of the two relaxation energies to 0.3% of their mean in the wider gaps, and to 0.5% in the narrower. In one more it ended in another electronic state, and was 55% higher. A barrier that rests on an extended curve is rough. Searching 61 defects again, with three times the random moves, found a lower state at 7 of their 183 stable charges (4%).", "definitions": "Q is the mass-weighted distance along the straight line from the higher charge's minimum (x = 0) to the lower's (x = 1). A charge's relaxation energy is its energy at the other's structure above its own minimum. Its phonon energy is from the cell's curvature along Q about that minimum, and its Huang–Rhys factor counts the phonons in its relaxation. A barrier on the curves is the least classical energy at which the two states meet, with the carrier at its band's edge. Tunnelling or a crossing off the line can make a real activation energy far lower, and a repulsive centre's field adds to it. Marcus's is (released − λ)²/4λ, for the mean relaxation energy λ, where the two are within twofold. A capture is inverted if it releases more than the final charge's relaxation energy. Light's energies are vertical ones, between the level and that band's edge. They're given where they lie in the gap and both charges keep the carrier on the defect, and don't show that it glows. A width is at half height, for a Gaussian. It takes one vibration along the line for all those in the cell, and so is narrower than they would give wherever soft and stiff ones both take part. A cross-section is for direct capture by many phonons alone, into one final structure, and is the coefficient over √(3kT/m), with the density-of-states mass. It leaves out capture through excited or hydrogen-like states, other vibrations, Auger capture and light, so a real one can be far larger. The carrier is taken to be in its band, though many oxides trap holes by themselves. A host's atom between the sites, with an empty site beside it, has sometimes just swung aside by about 1 Å, with its bonds whole. A small v is a vacancy.", "notes_with_values_in_HSE06_unless_they_name_another_method": ["Some of these results are doubtful; see the notes after them."], "band_gap_eV": {"HSE06": 1.09, "DD-r²SCAN": 1.1, "HISS": 1.35, "r²SCAN": 0.77}, "level_above_valence_band_eV": {"HSE06": 0.66, "DD-r²SCAN": 0.61, "HISS": 0.83, "r²SCAN": 0.48}, "distance_between_the_minima_u½Å": {"HSE06": 3.57, "DD-r²SCAN": 2.43, "HISS": 3.69, "r²SCAN": 1.04}, "longest_move_of_an_atom_Å": {"HSE06": 0.2, "DD-r²SCAN": 0.15, "HISS": 0.21, "r²SCAN": 0.07}, "states": [{"charge": -1, "net_spin_μB": 1, "structure_in_HSE06": "A 4-fold site of Ge is empty. A 4-fold site of Si is empty. The two empty sites are 2.40 Å apart.", "relaxation_energy_eV": {"HSE06": 0.08, "DD-r²SCAN": 0.04, "HISS": 0.12, "r²SCAN": 0.03}, "phonon_energy_meV": {"HSE06": 9, "DD-r²SCAN": 10, "HISS": 10, "r²SCAN": 14}, "Huang_Rhys_factor": {"HSE06": 9.1, "DD-r²SCAN": 4.5, "HISS": 12.0, "r²SCAN": 1.9}}, {"charge": -2, "net_spin_μB": 2, "structure_in_HSE06": "A 4-fold site of Ge is empty. A 4-fold site of Si is empty. The two empty sites are 2.40 Å apart.", "relaxation_energy_eV": {"HSE06": 0.15, "DD-r²SCAN": 0.09, "HISS": 0.17, "r²SCAN": 0.03}, "phonon_energy_meV": {"HSE06": 10, "DD-r²SCAN": 11, "HISS": 11, "r²SCAN": 15}, "Huang_Rhys_factor": {"HSE06": 14.0, "DD-r²SCAN": 7.6, "HISS": 16.0, "r²SCAN": 1.9}}], "electron_capture": {"reaction": "v_Ge–v_Si(-1) + e⁻ → v_Ge–v_Si(-2)", "centre": "repulsive", "energy_released_eV": {"HSE06": 0.43, "DD-r²SCAN": 0.49, "HISS": 0.52, "r²SCAN": 0.29}, "barrier_rests_on_an_extended_curve_in": "HSE06, DD-r²SCAN, HISS and r²SCAN", "barrier_on_the_curves_eV": {"HSE06": 0.14, "DD-r²SCAN": 0.6, "HISS": 0.2, "r²SCAN": 0.47}, "Marcus's_barrier_eV": {"HSE06": 0.21, "DD-r²SCAN": 0.68, "HISS": 0.25, "r²SCAN": 0.61}, "emitted_light_eV": {"HSE06": 0.28, "DD-r²SCAN": 0.4, "HISS": 0.35, "r²SCAN": 0.26}, "its_width_at_0_K_eV": {"HSE06": 0.09, "DD-r²SCAN": 0.08, "HISS": 0.1, "r²SCAN": 0.05}, "absorbed_light_that_frees_the_carrier_eV": {"HSE06": 0.51, "DD-r²SCAN": 0.53, "HISS": 0.64, "r²SCAN": 0.32}, "direct_multiphonon_cross_section_at_300_K_cm²": {"HSE06": 8.5e-19, "DD-r²SCAN": 3.9e-24, "HISS": 1.5e-19, "r²SCAN": 4.6e-22}, "its_range_among_the_hybrids_in_decades": 5.3, "in_HSE06": {"coupling_eV_per_u½Å": 0.0058, "coupling_taken_at": "v_Ge–v_Si(-1)", "Sommerfeld_factor_at_300_K": 0.045, "coefficient_at_300_K_cm³_per_s": 1.7e-11, "cross_section_cm²": {"150 K": 8.4e-21, "450 K": 5.1e-18}, "its_activation_energy_near_300_K_eV": 0.14}}, "hole_capture": {"reaction": "v_Ge–v_Si(-2) + h⁺ → v_Ge–v_Si(-1)", "centre": "attractive", "energy_released_eV": {"HSE06": 0.66, "DD-r²SCAN": 0.61, "HISS": 0.83, "r²SCAN": 0.48}, "barrier_on_the_curves_eV": {"HSE06": "not found, as the level stops moving", "DD-r²SCAN": "not found, as the level stops moving", "HISS": "not found, as too few points count", "r²SCAN": "not found, as the level stops moving"}, "Marcus's_barrier_eV": {"HSE06": 0.64, "DD-r²SCAN": 1.12, "HISS": 0.82, "r²SCAN": 1.83}, "emitted_light_eV": {"HSE06": 0.58, "DD-r²SCAN": 0.56, "HISS": 0.71, "r²SCAN": 0.46}, "its_width_at_0_K_eV": {"DD-r²SCAN": 0.02, "HISS": 0.05, "r²SCAN": 0.04}, "absorbed_light_that_frees_the_carrier_eV": {"HSE06": 0.81, "DD-r²SCAN": 0.69, "HISS": 1.0, "r²SCAN": 0.51}, "no_cross_section": "The curves give none."}, "agreement_between_methods": {"the_level_lies": {"in the gap's upper half": "HSE06, DD-r²SCAN, HISS and r²SCAN"}, "the_electron's_capture_is": {"inverted": "HSE06, DD-r²SCAN, HISS and r²SCAN"}, "the_hole's_capture_is": {"inverted": "HSE06, DD-r²SCAN, HISS and r²SCAN"}, "range_of_λ_among_the_hybrids_as_percent_of_its_mean": 72}, "atoms_in_HSE06": {"orbital_that_takes_the_carrier": "By Löwdin's projections at x = 0.5 and one k-point, which can make like atoms differ, it has 24% on Ge2 (mostly p) and 9% on Ge1 (mostly p), and 19% on the half of the atoms that is furthest from the defect.", "bonds_and_near_distances_that_change_most_Å_from_-1_to_-2": ["Ge2–Ge1 3.144 → 3.415", "Ge1–Ge3 3.638 → 3.414", "Ge2–Ge3 3.716 → 3.547", "Ge2–Si5 2.494 → 2.424", "Ge1–Si4 2.504 → 2.436", "Si5–Ge5 2.478 → 2.430", "Ge4–Si4 2.480 → 2.434", "Si6–Ge3 2.392 → 2.424", "Ge5–Si7 2.441 → 2.413"], "shortest_distances_between_a_vacancy's_neighbours_Å": ["Si–Si 2.75 → 2.77 (3.92 in the perfect crystal)", "Si–Si 2.79 → 2.77 (3.92 in the perfect crystal)", "Ge–Ge 3.14 → 3.41 (3.92 in the perfect crystal)", "Ge–Ge 3.64 → 3.41 (3.92 in the perfect crystal)", "Si–Si 3.58 → 3.57 (3.92 in the perfect crystal)", "Ge–Ge 3.72 → 3.55 (3.92 in the perfect crystal)"], "columns": "atom | place at x = 0, in Å from the defect's middle | move to x = 1, in Å | moments at x = 0 and 1, in μB", "nearest_atoms": ["Si1 | 1.72 0.02 -1.70 | -0.03 -0.02 0.00 | 0.01 0.01", "Ge1 | -2.06 0.37 1.83 | 0.12 0.07 0.11 | 0.06 0.27", "Si2 | 2.13 1.76 0.40 | -0.03 0.00 0.02 | 0.03 0.02", "Si3 | -0.41 1.77 -2.12 | 0.00 -0.01 0.01 | -0.01 0.02", "Ge2 | -2.09 -1.83 -0.42 | 0.09 -0.11 -0.09 | 0.03 0.31", "Ge3 | 0.65 -2.05 2.08 | -0.13 0.12 -0.09 | 0.40 0.31", "Si4 | -0.68 1.88 3.27 | -0.01 0.09 0.10 | 0.00 0.06", "Si5 | -0.69 -3.26 -1.91 | -0.02 -0.09 -0.09 | 0.01 0.06", "Si6 | 2.07 -3.39 0.70 | -0.06 0.04 0.01 | 0.05 0.06", "Ge4 | -2.04 3.35 4.73 | 0.00 0.06 0.06 | 0.00 0.03", "Ge5 | -2.05 -4.73 -3.36 | 0.00 -0.06 -0.06 | 0.00 0.03", "Si7 | -0.70 -6.18 -4.79 | 0.00 -0.04 -0.04 | 0.00 0.02"]}, "curves_in_HSE06": {"columns": "x | Q in u½Å | the cell's energy in eV above its own minimum, of v_Ge–v_Si(-1) | of v_Ge–v_Si(-2). Brackets mark a point that the curve leaves out, as one charge's electrons are changing their state there or before it, and a dash one that wasn't obtained.", "points": ["-3.44 | -12.29 | 2.689 | –", "-2.73 | -9.75 | 1.461 | –", "-1.94 | -6.94 | 0.647 | –", "-1.07 | -3.83 | 0.175 | (0.601)", "0.00 | 0.00 | 0.000 | 0.149", "0.25 | 0.89 | 0.008 | 0.085", "0.50 | 1.79 | 0.029 | 0.038", "0.75 | 2.68 | 0.061 | 0.010", "1.00 | 3.57 | 0.084 | 0.000", "1.95 | 6.96 | 0.214 | 0.155", "2.84 | 10.14 | 0.632 | 0.617", "3.73 | 13.31 | (1.363) | 1.408", "4.66 | 16.62 | – | 2.621"]}, "host_crystal": {"primitive_cell_Å": ["2.7734 -2.7734 0.0000", "-2.7734 0.0000 -2.7734", "2.7734 2.7734 0.0000"], "supercell_matrix": [[3, 6, 3], [3, 0, 3], [3, 0, -3]], "nearest_image_Å": 16.6, "means_over_directions_in_HSE06": {"optical_permittivity": 12.37, "static_permittivity": 12.4}, "masses_of_one_band_and_valley_in_HSE06": {"electron": {"density_of_states": 0.33, "harmonic_mean": 0.26}, "hole": {"density_of_states": 0.46, "harmonic_mean": 0.16}}}, "notes_on_the_results": {"notes_with_values_in_HSE06_unless_they_name_another_method": ["In the search for starts v_Ge–v_Si(-1) had another spin within 0.1 eV, so its spin is undecided.", "v_Ge–v_Si(-2) has parallel spins that are shared among several atoms, which a hybrid's single determinant may favour too much.", "In the search for starts v_Ge–v_Si(-2) had another spin within 0.1 eV, so its spin is undecided.", "In HSE06, DD-r²SCAN and r²SCAN the level stops moving along the line before it reaches the valence band. An excited state, which an extended curve may follow, or other motions could still take it there, so this doesn't show that holes are captured slowly.", "In r²SCAN v_Ge–v_Si(-1) has a partly filled level, so its values are less sure.", "In r²SCAN the carrier's orbital reaches across much of the cell, so its values may depend on the cell's size."]}, "run_times": ["HSE06 relaxation and search for lower electronic states in our DFT code, 3 runs (214 atoms): 43 to 58 s each on one H100.", "HSE06 in our DFT code: both charges' relaxations, the points of both curves, and the searches for lower electronic states (214 atoms): 538 s on one H100.", "HSE06 relaxation of the perfect supercell, and band edges in the primitive cell, in our DFT code (216 atoms): 20 s on one H200.", "HSE06 electron–phonon couplings with the band edges in our DFT code (214 atoms): 403 s on one H100.", "DD-r²SCAN in our DFT code: both charges' relaxations, the points of both curves, and the searches for lower electronic states (214 atoms): 752 s on one H100.", "DD-r²SCAN relaxation of the perfect supercell, and band edges in the primitive cell, in our DFT code (216 atoms): 28 s on one H200.", "HISS in our DFT code: both charges' relaxations, the points of both curves, and the searches for lower electronic states (214 atoms): 482 s on one H100.", "HISS relaxation of the perfect supercell, and band edges in the primitive cell, in our DFT code (216 atoms): 24 s on one H200.", "r²SCAN in our DFT code: both charges' relaxations, the points of both curves, and the searches for lower electronic states (214 atoms): 5,322 s on 32 vCPUs (AMD EPYC 9755).", "r²SCAN relaxation of the perfect supercell, and band edges in the primitive cell, in our DFT code (216 atoms): 45 s on 32 vCPUs (AMD EPYC)."]}